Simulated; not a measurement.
{"formula": "RbLiPdCl6", "space_group": "P312", "property": "relaxed structure and formation energy", "method": {"name": "r²SCAN+rVV10", "program": "dft"}, "notes": ["A learned potential took the relaxation's first steps, and DFT finished it. No distortion of lower symmetry was looked for, except any that an order of spins or orbitals brings, so the crystal may be unstable against one.", "The hull is built from a list of measured and predicted phases of these elements, in the same method. Most of those were relaxed by a learned potential and then loosely by DFT, which in a few left the potential's cell as it was.", "In our tests the cohesive energies of 22 transition metals missed by 0.4 eV per atom on average, and a compound carries its elements' errors in proportion.", "The formation energy is relative to bcc Rb, bcc Li, fcc Pd (ferromagnetic in r²SCAN+rVV10, unlike the real metal; the moments lower that metal by about 10 meV per Pd atom) and Cl₂ molecules.", "Our list of phases has no other structure of this formula, so none was compared.", "In our tests on compounds of Rh, Ir, Pd, Pt or Au with oxygen or a halogen, the gap in r²SCAN+rVV10 was typically 30 to 50% narrower than HSE06's, which may itself be too wide."], "values": {"formation_energy_eV_per_atom": -1.329, "energy_above_hull_meV_per_atom": 77, "cohesive_energy_eV_per_atom": 2.97, "band_gap_eV": 1.8, "gap_is_direct": true, "least_direct_gap_eV": 1.8, "density_g_per_cm3": 2.76, "volume_Å3_per_atom": 27.47, "magnetic_order": "none", "dimensions_of_bonding": 3, "is_polar": false, "nearest_neighbours_Å": {"Pd–Cl": 2.33, "Li–Cl": 2.5, "Rb–Cl": 3.23}, "neighbours": {"Rb": "6 Cl at 3.23 Å", "Li": "6 Cl at 2.50 Å [LiCl₆ octahedron, angles 80 to 94°]", "Pd": "6 Cl at 2.33 Å [PdCl₆ octahedron, angles 87 to 94°]", "Cl": "1 Pd at 2.33 Å, 1 Li at 2.50 Å and 1 Rb at 3.23 Å"}, "shortest_distances_of_other_pairs_Å": {"Li–Pd": 3.61}, "lowest_mixture_of_other_formulas": [{"formula": "Li2PdCl6", "space_group": "R-3", "share_of_atoms": 0.5, "formation_energy_eV_per_atom": -1.313, "structure_is_from": "our own calculations"}, {"formula": "Rb2PdCl6", "space_group": "Fm-3m", "share_of_atoms": 0.5, "formation_energy_eV_per_atom": -1.499, "structure_is_from": "the Materials Project"}], "energy_above_that_mixture_meV_per_atom": 77}, "structure": {"cell": {"a": 6.26, "c": 7.285}, "sites": [["Rb", "1a", 0, 0, 0], ["Li", "1d", "1/3", "2/3", 0.5], ["Pd", "1f", "2/3", "1/3", 0.5], ["Cl", "6l", 0.3731, 0.0215, 0.6851]], "relaxed_in": "r²SCAN+rVV10", "before_relaxation": {"source": "a calculated one from the Alexandria database", "space_group": "P312", "cell": {"a": 6.443, "c": 7.37}, "sites": [["Rb", "1a", 0, 0, 0], ["Li", "1d", "1/3", "2/3", 0.5], ["Pd", "1f", "2/3", "1/3", 0.5], ["Cl", "6l", 0.3797, 0.0246, 0.6843]]}}, "notes_on_the_results": {"notes": ["Through its 6 Cl, Li shares edges with 3 Pd. Through its 6 Cl, Pd shares edges with 3 Li. That count leaves out Rb.", "No moments survive from a start with parallel spins.", "The band gap is direct, at a point near k = (0.67, −0.33, 0.08). Here k is in the reciprocal axes of the conventional cell."], "on_the_method": {"known_error": "On compounds with a large volume per atom in our tests, it missed measured formation enthalpies by 0.06 eV per atom and volumes by 1.7% on average. Its competing phases and elements may have used any of our builds. Put on one zero, their energies agreed within 0.13 meV per atom in nine of ten, but about one magnetic run in fifty ended in another state."}}, "run_times": {"relaxation_and_ground_state": ["The learned potential PET-MAD, first guess at the structure, which DFT may not use (9 atoms): 14 s on 4 vCPUs (AMD EPYC).", "r²SCAN+rVV10 single point, 2 runs (9 atoms): 19 s (48 k-points, spin-polarised) and 20 s (180 k-points) on 4 vCPUs (Intel Xeon).", "r²SCAN+rVV10 relaxation (9 atoms, 48 k-points, 5 steps): 20 s on 4 vCPUs (Intel Xeon).", "r²SCAN+rVV10 single point with band energies, 3 runs (9 atoms, 4×4×4 k-mesh): from 24 s (bands at 48 k-points) to 32 s (bands at 43 k-points) on 4 vCPUs (Intel Xeon), summing to 88 s.", "Together these used 11 vCPU-minutes."]}}